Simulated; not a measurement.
{"formula": "HgCdTeSe", "space_group": "R3m", "property": "band gap", "method": {"name": "HSE06, without phonons or spin–orbit coupling, but for the values that name the coupling", "program": "dft"}, "notes": ["The change that spin–orbit coupling makes to the gap is from HSE06 made self-consistent with it.", "The gap with the coupling is the one to compare with measurement.", "In our tests on 16 gaps under 4 eV, HSE06 with the coupling was 0.2 eV narrower than measured on average, and it can be 1 eV narrower in an ionic crystal."], "caution": "Some of these results are doubtful; see the notes after them.", "values": {"band_gap_eV": 0.4, "gap_type": "direct", "valence_top_at": "Γ", "conduction_bottom_at": "Γ", "least_direct_gap_eV": 0.4, "band_gap_with_spin_orbit_eV": 0.1, "least_direct_gap_with_spin_orbit_eV": 0.1}, "structure": {"cell": {"a": 4.474, "c": 21.857}, "sites": [["Hg", "3a", 0, 0, 0], ["Cd", "3a", 0, 0, 0.4892], ["Te", "3a", 0, 0, 0.6189], ["Se", "3a", 0, 0, 0.1219]], "relaxed_in": "r²SCAN+rVV10", "starting_structure": "a calculated one from the Alexandria database"}, "ground_state": {"method": "r²SCAN+rVV10", "program": "dft", "energy_above_hull_meV_per_atom": 41, "band_gap_eV": 0.0, "band_gap_with_spin_orbit_eV": 0.0, "magnetic_order": "none"}, "notes_on_the_results": {"notes": ["In so narrow a gap the coupling may have inverted the bands, which this calculation doesn't check.", "The remaining notes are on the crystal's structure and ground state.", "The ground state's bands, in r²SCAN+rVV10, touch or overlap only slightly, and that functional can close a real gap."], "on_the_method": {"known_error": "In our tests on 27 semiconductors to which it gave under 1 eV, HSE06 missed the measured gap by 0.2 eV on average."}}, "run_times": {"this_property": ["HSE06 single point (4 atoms, 108 k-points): 21 s on 16 vCPUs (AMD EPYC).", "HSE06 single point with band energies (4 atoms, 108 k-points, bands at 3 k-points): 21 s on 16 vCPUs (AMD EPYC).", "HSE06+SOC single point with band energies, 3 runs (4 atoms, 108 k-points): from 75 s (bands at 1 k-point) to 1.7 min (bands at 3 k-points) on 16 vCPUs (AMD EPYC), summing to 4.3 min.", "Together these used 80 vCPU-minutes."]}}